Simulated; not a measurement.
{"series": "The size of Sn on a site of Al in metals", "what_changes": "the host", "about": "These values are gathered from the members' own records, and the series may have further members that aren't given here. A pair of members is compared in the methods that have both. The methods disagree on it if two put it in opposite orders, each by more than any stated margin, and it's otherwise too close to tell if one is within that margin. Signs are counted likewise. A percentage is null where the mean size is within the margin. Agreement between methods doesn't show that they're right.", "quantities": [{"quantity": "the relaxation volume, in Å³", "methods_and_checks": ["Plane-wave PAW DFT, from supercells' stresses, with each method on its own lattice. On about 4×4×4 k-points the main method (PBEsol, or RPBE in Fe, Co and Ni) missed 63 measured volumes of solutes and vacancies in elemental metals by just over 25% of their mean size on average, with every clear sign right, which narrowly fails a mark that was set beforehand. It was worst in iron and for both vacancies that were checked, whose contractions came out about twice the measured ones. No compound was checked. The series' departures from straight lines depend on the k-mesh, and are unsure."], "members": [{"member": "B2 NiAl", "PBEsol": 7.2, "r²SCAN": 7.5, "RPBE": 8.1}, {"member": "B2 RuAl", "PBEsol": 6.4, "r²SCAN": 6.6, "RPBE": 6.9}, {"member": "θ-phase CuAl2", "PBEsol": 8.3, "r²SCAN": 8.9, "RPBE": 9.4}], "agreement": {"margin": 0.7, "all methods": {"on_each_member's_sign": {"agree": 3, "disagree": 0}, "on_each_pair's_order": {"agree": 3, "disagree": 0}}, "r²SCAN against PBEsol": {"on_each_member's_sign": {"agree": 3, "disagree": 0}, "on_each_pair's_order": {"agree": 3, "disagree": 0}, "mean_difference": 0.367, "mean_absolute_difference_as_percent_of_the_mean_size": 5.0, "mean_absolute_difference_in_changes_between_members_as_percent_of_their_mean_size": 21.1}, "RPBE against PBEsol": {"on_each_member's_sign": {"agree": 3, "disagree": 0}, "on_each_pair's_order": {"agree": 3, "disagree": 0}, "mean_difference": 0.833, "mean_absolute_difference_as_percent_of_the_mean_size": 11.4, "mean_absolute_difference_in_changes_between_members_as_percent_of_their_mean_size": 31.6}}}]}